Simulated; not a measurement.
{"formula": "Ag3ZrCl7", "space_group": "Cm", "property": "orbital make-up of the electronic states", "method": {"name": "r²SCAN+rVV10, with Löwdin's projections of the states", "program": "our DFT code", "known_error": "In our tests on 61 crystals, our DFT code and VASP agreed within 0.05 eV on a centre and 1 point on a share nine times in ten, but another choice of orbitals often changes a share by 10 to 60% of itself, and typically moves a centre by 0.1 eV, or by 0.3 for an early metal's d and 0.7 for a metal's p."}, "notes": ["Our DFT code projects the states on free atoms' orbitals, made orthogonal by Löwdin's method, and our own script averages over energy, so counts and shares are approximate.", "A shell's centre is the mean energy of the middle 80% of its filled states, over all its element's atoms, and its marks are the means around their 10% and 90% points. Its count includes its share of the bonds, so a formally empty shell has one too.", "Energies are from the valence-band top, and states are counted down to −12 eV, or −17 for Zr 4d and Cl 3p. A shell may have gaps between its marks, so its centre is a mean and needn't be a level. Weight in a distant band can pull a mark far out, and the centre too.", "The shares of the highest filled and the lowest empty state are means over any states that are degenerate with them. Those within 0.3 eV can differ, since a flatter band nearby can outweigh that state.", "The rest of the states lies in shells that aren't named, such as most elements' outer s, or in no orbital, as between the atoms. Most metals' empty p shells aren't projected on, so their neighbours' counts and shares take in part of that weight.", "The remaining notes are on the crystal's structure and ground state.", "r²SCAN+rVV10 puts Cu's and Ag's filled d levels too high, so such a compound's gap is typically 1 to 2 eV too narrow, and can close."], "caution": "The crystal's structure or ground state is in some doubt; see the notes after the results.", "structure": {"cell": {"a": 13.196, "b": 7.222, "c": 7.892, "beta": 131.2}, "sites": [["Ag", "2a", 0, 0, 0], ["Ag", "4b", 0.0753, 0.2011, 0.6285], ["Zr", "2a", 0.6637, 0, 0.3327], ["Cl", "2a", 0.1713, 0, 0.9596], ["Cl", "2a", 0.7298, 0, 0.7267], ["Cl", "2a", 0.5845, 0, 0.963], ["Cl", "4b", 0.325, 0.2514, 0.4797], ["Cl", "4b", 0.4896, 0.24, 1.2297]], "relaxed_in": "r²SCAN+rVV10", "starting_structure": "a calculated one from the Alexandria database"}, "values": {"filled_shells": {"Ag 4d": {"electrons_per_atom": 9.9, "centre_eV": -2.04, "lower_mark_eV": -3.8, "upper_mark_eV": -0.8}, "Zr 4d": {"electrons_per_atom": 2.4, "centre_eV": null, "lower_mark_eV": null, "upper_mark_eV": -2.0}, "Cl 3p": {"electrons_per_atom": 5.5, "centre_eV": -2.93, "lower_mark_eV": -4.4, "upper_mark_eV": -1.0}}, "shares_within_0.3_eV_of_the_valence_band_top_percent": {"Ag 4d": 49, "Cl 3p": 48, "the rest": 2}, "shares_within_0.3_eV_of_the_conduction_band_bottom_percent": {"Zr 4d": 74, "Cl 3p": 14, "Ag 4d": 1, "the rest": 11}, "shares_of_the_highest_filled_state_percent": {"Cl 3p": 51, "Ag 4d": 48, "the rest": 1}, "shares_of_the_lowest_empty_state_percent": {"Zr 4d": 77, "Cl 3p": 12, "Ag 4d": 1, "the rest": 11}}, "ground_state": {"method": "r²SCAN+rVV10", "program": "our DFT code", "energy_above_hull_meV_per_atom": 49, "magnetic_order": "none"}, "notes_on_the_results": {"notes": ["Part of Zr 4d lies far down, among the s bands, which pull its lower mark down to −12.8 eV, and can pull its centre too, which comes out at −4.38 eV, so neither is given as a value.", "The remaining notes are on the crystal's structure and ground state.", "The crystal's relaxation moved far from the starting structure."]}, "run_times": {"this_property": ["Our DFT code, r²SCAN+rVV10 single point with density of states (11 atoms, 5×5×5 k-mesh, 11×11×11 k-mesh for the density of states): 61 s on 16 vCPUs (Intel Xeon)."]}}